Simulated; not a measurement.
{"formula": "BaC2O4·2H2O", "space_group": "P2_1/c", "property": "vacancy", "of": {"defect": "H vacancy", "site": ["H", "4e", 0.4643, 0.242, 0.4653], "charge": 0}, "method": {"name": "r²SCAN+rVV10 supercell, relaxed in a fixed cell", "program": "dft", "known_error": "In 25 pure metals the vacancy's energy was 0.3 eV from the measured one on average and up to 1.1 eV off, and five vacancies other than O's in compounds with a gap were 0.2 to 1.1 eV too low; no alloy or metallic compound was checked, and of magnetic compounds only two oxides, whose O vacancies were 0.3 and 0.9 eV too high."}, "notes": ["It is in a supercell of 104 atoms that repeats every 8.7 Å.", "In the compound the chemical potential of H is at most its element's, and wherever it is lower, the vacancy costs less by as much.", "Only the neutral defect was calculated, though in a crystal with a gap a charged one may cost less.", "An element's sites are numbered in the order in which the structure lists them.", "The remaining notes are on the crystal's structure and ground state.", "The gap in r²SCAN+rVV10 is typically 20 to 30% too narrow, by our tests."], "structure": {"cell": {"a": 7.394, "b": 11.011, "c": 6.994, "beta": 105.9}, "sites": [["Ba", "4e", 0.1941, 0.0093, 0.2888], ["H", "4e", 0.2522, 0.2175, 0.9022], ["H", "4e", 0.3632, 0.5227, 0.2747], ["H", "4e", 0.4058, 0.1109, 0.7366], ["H", "4e", 0.4643, 0.242, 0.4653], ["C", "4e", 0.0378, 0.7469, 0.4894], ["C", "4e", 0.2086, 0.6994, 0.4206], ["O", "4e", 0.0125, 0.6412, 0.9954], ["O", "4e", 0.0615, 0.1652, 0.9622], ["O", "4e", 0.2296, 0.5862, 0.4241], ["O", "4e", 0.3107, 0.7237, 0.8687], ["O", "4e", 0.353, 0.2524, 0.8508], ["O", "4e", 0.4199, 0.028, 0.6902]], "relaxed_in": "r²SCAN+rVV10", "starting_structure": "a calculated one from the Materials Project"}, "values": {"formation_energy_with_its_atom_put_in_its_element_eV": 3.02, "the_same_with_no_atom_moved_eV": 3.26, "element_as": "H₂ molecules", "change_of_net_moment_muB": 1.0}, "ground_state": {"method": "r²SCAN+rVV10", "program": "dft", "energy_above_hull_meV_per_atom": 29, "magnetic_order": "none"}, "notes_on_the_results": {"notes": ["Of the sites that DFT relaxed, the cheapest is H4.", "Relaxing moves the nearest atom, O, by 0.08 Å outwards. The distances that shorten by 0.4 Å or more, to under 3.6 Å, are 1 H–O from 3.26 to 2.04 Å, 1 C–H from 3.84 to 2.71 Å, 1 H–O from 3.04 to 2.61 Å, 1 H–O from 3.48 to 2.91 Å, 1 H–O from 3.96 to 3.04 Å, 1 H–H from 2.98 to 2.37 Å and 2 more, which may include new bonds. One further H atom moves by 1.2 Å.", "The crystal's gap in r²SCAN+rVV10 is 3.77 eV, and the vacancy leaves 1.0 empty states in it, about 1.7 eV above the valence band.", "A learned potential (PET-OMat) gave DFT its first guesses, and found no other low minimum by pushing the atoms around this vacancy. DFT also started from the undistorted crystal, and that gave the form that counts. Also relaxed: H1 from the undistorted crystal, at the same energy (its largest move is H's 0.57 Å); H2, 0.22 eV higher (its largest move is H's 0.40 Å); H3 from the undistorted crystal, 0.22 eV higher (its largest move is H's 1.21 Å); H3 from its first guess, 0.44 eV higher; H4 from its first guess, 0.44 eV higher."]}, "run_times": {"this_property": ["The learned potential PET-OMat, relaxations of a supercell with a vacancy (103 atoms, 4 defect positions): 7.9 min on 16 vCPUs (AMD EPYC).", "r²SCAN+rVV10 relaxation in a fixed cell, 17 runs (6 k-points): from 25 s (104 atoms, 6 steps) to 1.7 min (103 atoms, spin-polarised, 11 steps) on 16 vCPUs (AMD EPYC), summing to 16 min.", "r²SCAN+rVV10 single point, 25 runs: from 8 s (52 atoms, 12 k-points) to 57 s (103 atoms, 16 k-points, spin-polarised) on 16 vCPUs (AMD EPYC), summing to 12 min.", "Together these used 9.8 vCPU-hours.", "Its runs, timed or not, include those on the perfect crystal, but not any shared ones behind its element's energy."]}}